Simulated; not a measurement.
{"formula": "NaSrCeBr6", "space_group": "P-31c", "property": "Bader charges", "method": {"name": "r²SCAN+U (U = 1 eV on Ce), with Bader's analysis of the density", "program": "our DFT code", "known_error": "In our tests on over 100 crystals, our DFT code's and VASP's mean charges of an element differed by 0.01 e in the median, and by about 0.3 e at most, in perchlorates, where our DFT code's match a calculation with all the electrons."}, "notes": ["A Bader charge is not an oxidation state: in a salt it's usually smaller, and in an alloy it also counts how the atoms share the space.", "Our own script averages the atoms' charges, and gives any maximum of the density on a bond between two like atoms of a non-metal or metalloid to those atoms.", "The remaining notes are on the crystal's structure and ground state.", "In our tests on UO₂, CeO₂ and CeF₃, the gap in r²SCAN+U was about 1 to 3 eV too narrow (against the measured gaps in Chen and Kaltsoyannis, J. Phys. Chem. C 126, 11426, 2022; Lukens et al., Chemical Science, 2023; and Itoh et al., Journal of Luminescence, 2009).", "r²SCAN+U can choose the wrong magnetic order, or give one to a crystal that really has none."], "caution": "The crystal's structure or ground state is in some doubt; see the notes after the results.", "values": {"mean_charges_e": {"Na": 0.88, "Sr": 1.63, "Ce": 2.01, "Br": -0.75}, "mean_basin_volumes_Å3": {"Na": 9.6, "Sr": 20.3, "Ce": 21.1, "Br": 43.9}}, "structure": {"cell": {"a": 7.427, "c": 13.388}, "sites": [["Na", "2c", "1/3", "2/3", 0.25], ["Sr", "2b", 0, 0, 0], ["Ce", "2d", "2/3", "1/3", 0.25], ["Br", "12i", 0.0033, 0.3461, 0.627]], "relaxed_in": "r²SCAN+U (U = 1 eV on Ce)", "starting_structure": "a calculated one from the Alexandria database"}, "ground_state": {"method": "r²SCAN+U", "program": "our DFT code", "energy_above_hull_meV_per_atom": 27, "magnetic_order": "ferromagnetic", "kind_of_order_is_decided_in_this_method": false}, "notes_on_the_results": {"notes": ["The remaining notes are on the crystal's structure and ground state.", "The magnetic order is undecided, since the lowest states are too close to rank with confidence. The spins lie 7.4 Å or more apart and hardly couple, so they would be paramagnetic at all but the lowest temperatures."]}, "run_times": {"this_property": ["Our DFT code, r²SCAN+U single point with Bader charges (18 atoms, 75 k-points, spin-polarised): 37 s on 16 vCPUs (Intel Xeon)."]}}